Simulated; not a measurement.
{"formula": "ScRuSi", "space_group": "P-62m", "property": "electric field gradients and quadrupole couplings", "method": {"name": "r²SCAN", "program": "dft", "known_error": "In our tests on 74 crystals, 83 quadrupole couplings of various elements lay typically 10% from the measured ones, and within 25% four times in five, though small ones can be far off."}, "notes": ["The gradients are for atoms at rest. Vzz is the tensor's principal value of largest size. A coupling is the size of eQVzz/h, for the isotope's tabulated quadrupole moment Q (Stone, IAEA, INDC(NDS)-0833, 2021). A site's number counts its element's sites in the structure's order."], "caution": "Some of these results are doubtful; see the notes after them.", "structure": {"cell": {"a": 6.894, "c": 3.357}, "sites": [["Sc", "3f", 0.4009, 0, 0], ["Ru", "3g", 0.7484, 0, 0.5], ["Si", "1a", 0, 0, 0], ["Si", "2d", "1/3", "2/3", 0.5]], "relaxed_in": "r²SCAN", "starting_structure": "a calculated one from the Materials Project"}, "values": {"sites": {"Sc": {"Vzz_1e21_V_per_m2": -1.15, "asymmetry": 0.82, "Vzz_axis": "at right angles to c (towards a neighbouring Si)", "isotope": "45Sc", "quadrupole_coupling_size_MHz": 6.11, "highest_NQR_line_MHz": 1.21}, "Ru": {"Vzz_1e21_V_per_m2": 8.22, "asymmetry": 0.36, "isotope": "101Ru", "quadrupole_coupling_size_MHz": 91.4, "highest_NQR_line_MHz": 26.8}, "Si1": {"Vzz_1e21_V_per_m2": -0.17, "asymmetry": 0.0}, "Si2": {"Vzz_1e21_V_per_m2": 1.92, "asymmetry": 0.0}}}, "ground_state": {"method": "r²SCAN", "program": "dft", "energy_above_hull_meV_per_atom": 0, "magnetic_order": "none"}, "notes_on_the_results": {"notes": ["At Ru, Si1 and Si2, a coarser mesh of k-points may change the gradient by up to a quarter, or by 0.04 × 10²¹ V/m² where it is small.", "Where the asymmetry is near 1, Vzz's sign and axis say little.", "The remaining notes are on the crystal's structure and ground state.", "Learned potentials relaxed some other structures of this formula and put them higher, and DFT didn't calculate them, so one may still be lower."]}, "run_times": {"this_property": ["r²SCAN single point with electric field gradients (9 atoms, 3,456 k-points): 8 s on 16 vCPUs (AMD EPYC).", "r²SCAN single point with electric field gradients (9 atoms, 1,539 k-points): 12 s on 4 vCPUs (AMD EPYC).", "Together these used 2.9 vCPU-minutes."]}}